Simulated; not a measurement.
{"formula": "ScMgSb", "space_group": "P4/nmm", "property": "magnetic moments under pressure", "method": {"name": "r²SCAN, from cells of slightly less and more volume with the shape and atoms relaxed, at 0 K", "program": "dft", "known_error": "In our tests of r²SCAN on three strongly magnetic metals, the net moment's fall with pressure was within 12% of the measured one in two of them, but three times too small in YFe₂, and in 29 crystals whose d ln m/d ln V was 1 or more, another meta-GGA found no magnetic order in half, and typically differed by a factor of two in the rest."}, "notes": ["The values leave out spin–orbit coupling.", "The remaining notes are on the crystal's structure and ground state.", "r²SCAN can give a metal moments that are too large, or that the real one lacks, and can choose the wrong order."], "caution": "The crystal's structure or ground state is in some doubt; see the notes after the results.", "values": {"log_moment_slope_with_log_volume": -0.46, "hydrostatic_bulk_modulus_GPa": 53.2}, "structure": {"origin_choice": 2, "cell": {"a": 4.463, "c": 7.215}, "sites": [["Sc", "2a", 0.75, 0.25, 0], ["Mg", "2c", 0.25, 0.25, 0.3257], ["Sb", "2c", 0.25, 0.25, 0.724]], "relaxed_in": "r²SCAN", "starting_structure": "a calculated one from the Alexandria database"}, "ground_state": {"method": "r²SCAN", "program": "dft", "energy_above_hull_meV_per_atom": 92, "magnetic_order": "ferromagnetic", "kind_of_order_is_decided_in_this_method": false}, "notes_on_the_results": {"notes": ["With 2% less and more volume (steps of 0.02 in ln V), and the shape and atoms relaxed, in the same magnetic order, the pressure changes by +1.11 and −1.02 GPa, which is a bulk modulus of 53.2 GPa. Each 1% of volume changes a by 0.45% and c by 0.11%.", "The integral of the spin density's size, which is 0.21 μB per atom, changes by +0.84% when squeezed and by −1.00% when stretched, so d ln m/d ln V is −0.46. The net moment changes by +0.009 and −0.010 μB per formula unit.", "The remaining notes are on the crystal's structure and ground state.", "The magnetic order is undecided, since the lowest states are too close to rank with confidence."]}, "run_times": {"this_property": ["r²SCAN relaxation in a fixed cell, 5 runs (6 atoms, 640 k-points, spin-polarised): from 11 s (3 steps) to 22 s (4 steps) on 16 vCPUs, summing to 77 s."]}}